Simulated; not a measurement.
{"formula": "Al2Se3", "space_group": "Cc", "property": "Raman spectrum", "method": {"name": "harmonic modes at Γ, from force constants by displacements in r²SCAN+rVV10, and Born charges and Raman tensors by perturbation theory in r²SCAN, with Placzek's formula for a powder's areas at 532 nm and 300 K, off resonance", "program": "The DFT code, with our own scripts for the modes, their symmetries and their areas", "known_error": "In our tests on 40 insulators, half of 110 measured Raman lines were met within 1.4%, and nine in ten within 7%; the line of largest area was the one that is measured strongest in 8 of 10 crystals (whose spectra we took from memory), and no efficiency was set against a measured one."}, "notes": ["Strongest means of largest area. Widths aren't calculated, and a narrow line may stand taller.", "Only a few kinds of bond are examined in naming a mode's motion, so it may also stretch others.", "Stability away from Γ wasn't calculated.", "The remaining notes are on the crystal's structure and ground state.", "A crystal with this formula and space group has been made, but this one began from another, predicted structure, and needn't have the same arrangement of atoms.", "The gap in r²SCAN+rVV10 is typically 20 to 30% too narrow, by our tests."], "caution": "Some of these results are doubtful; see the notes after them.", "structure": {"cell": {"a": 6.68, "b": 11.725, "c": 6.656, "beta": 108.64}, "sites": [["Al", "4a", 0, 0.0847, 0], ["Al", "4a", 0.0314, 0.2525, 0.5026], ["Se", "4a", 0.1352, 0.4152, 0.3644], ["Se", "4a", 0.1457, 0.2542, 0.8877], ["Se", "4a", 0.1586, 0.0792, 0.3837]], "relaxed_in": "r²SCAN+rVV10", "starting_structure": "a calculated one from the Alexandria database"}, "values": {"lines_allowed_by_symmetry": 27, "strongest_line_cm-1": 158, "strongest_line_percent_of_area": 42, "strongest_line_efficiency_1e-9_per_cm_per_sr": 1100, "total_efficiency_1e-9_per_cm_per_sr": 2500, "lines": [{"frequency_cm-1": 65, "symmetry": "A″", "area_percent_of_strongest": 4, "kinetic_energy_and_motion": "Se 85%, Al 15%"}, {"frequency_cm-1": 66, "symmetry": "A′", "area_percent_of_strongest": 15, "kinetic_energy_and_motion": "Se 88%"}, {"frequency_cm-1": 75, "symmetry": "A″", "area_percent_of_strongest": 3, "kinetic_energy_and_motion": "Se 91%"}, {"frequency_cm-1": 90, "symmetry": "A′", "area_percent_of_strongest": 13, "kinetic_energy_and_motion": "Se 87%"}, {"frequency_cm-1": 107, "symmetry": "A′", "area_percent_of_strongest": 4, "kinetic_energy_and_motion": "Se 79%, Al 21%"}, {"frequency_cm-1": 107, "symmetry": "A″", "area_percent_of_strongest": 7, "kinetic_energy_and_motion": "Se 89%"}, {"frequency_cm-1": 113, "symmetry": "A″", "area_percent_of_strongest": 3, "kinetic_energy_and_motion": "Se 93%"}, {"frequency_cm-1": 119, "symmetry": "A′", "area_percent_of_strongest": 43, "kinetic_energy_and_motion": "Se 87%"}, {"frequency_cm-1": 139, "symmetry": "A″", "area_percent_of_strongest": 6, "kinetic_energy_and_motion": "Se 81%, Al 19%"}, {"frequency_cm-1": 140, "symmetry": "A′", "area_percent_of_strongest": 22, "kinetic_energy_and_motion": "Se 83%, Al 17%"}, {"frequency_cm-1": 144, "symmetry": "A″", "area_percent_of_strongest": "<1", "kinetic_energy_and_motion": "Se 80%, Al 20%"}, {"frequency_cm-1": 158, "symmetry": "A′", "area_percent_of_strongest": 100, "kinetic_energy_and_motion": "Se 92%"}, {"frequency_cm-1": 201, "symmetry": "A″", "area_percent_of_strongest": "<1", "kinetic_energy_and_motion": "Se 99%"}, {"frequency_cm-1": 206, "symmetry": "A″", "area_percent_of_strongest": "<1", "kinetic_energy_and_motion": "Se 98%"}, {"frequency_cm-1": 207, "symmetry": "A′", "area_percent_of_strongest": 2, "kinetic_energy_and_motion": "Se 98%"}, {"frequency_cm-1": 301, "symmetry": "A′", "area_percent_of_strongest": "<1", "kinetic_energy_and_motion": "Al 74%, Se 26%; stretches Al–Se"}, {"frequency_cm-1": 305, "symmetry": "A″", "area_percent_of_strongest": "<1", "kinetic_energy_and_motion": "Al 74%, Se 26%; stretches Al–Se"}, {"frequency_cm-1": 309, "symmetry": "A′", "area_percent_of_strongest": "<1", "kinetic_energy_and_motion": "Al 75%, Se 25%; stretches Al–Se"}, {"frequency_cm-1": 316, "symmetry": "A″", "area_percent_of_strongest": "<1", "kinetic_energy_and_motion": "Al 77%, Se 23%; stretches Al–Se"}, {"frequency_cm-1": 317, "symmetry": "A′", "area_percent_of_strongest": 1, "kinetic_energy_and_motion": "Al 76%, Se 24%; stretches Al–Se"}, {"frequency_cm-1": 342, "symmetry": "A″", "area_percent_of_strongest": "<1", "kinetic_energy_and_motion": "Al 87%; stretches Al–Se"}, {"frequency_cm-1": 353, "symmetry": "A′", "area_percent_of_strongest": "<1", "kinetic_energy_and_motion": "Al 87%; stretches Al–Se"}, {"frequency_cm-1": 366, "symmetry": "A″", "area_percent_of_strongest": "<1", "kinetic_energy_and_motion": "Al 95%; stretches Al–Se"}, {"frequency_cm-1": 390, "symmetry": "A″", "area_percent_of_strongest": "<1", "kinetic_energy_and_motion": "Al 80%, Se 20%; stretches Al–Se"}, {"frequency_cm-1": 392, "symmetry": "A′", "area_percent_of_strongest": "<1", "kinetic_energy_and_motion": "Al 80%, Se 20%; stretches Al–Se"}, {"frequency_cm-1": 413, "symmetry": "A″", "area_percent_of_strongest": 1, "kinetic_energy_and_motion": "Al 85%, Se 15%; stretches Al–Se"}, {"frequency_cm-1": 423, "symmetry": "A′", "area_percent_of_strongest": 8, "kinetic_energy_and_motion": "Al 86%; stretches Al–Se"}], "optical_modes_by_where_symmetry_allows_them": {"Raman and infrared": "13A′ + 14A″"}, "mean_electronic_permittivity": 5.5}, "ground_state": {"method": "r²SCAN+rVV10", "program": "dft", "energy_above_hull_meV_per_atom": 5, "magnetic_order": "none"}, "notes_on_the_results": {"notes": ["In the vibration at 158 cm⁻¹, with the largest move of an atom taken as 0.1 Å, the first-order changes of length include +0.02 to +0.05 Å for Al–Se (2.31 to 2.44 Å long, and changing most at 2.43).", "For the three strongest lines, the sites with at least 15% of the kinetic energy are: Se1 (50%) and Se3 (39%) in the A′ line at 158 cm⁻¹; Se2 (57%) and Se1 (19%) in the A′ line at 119 cm⁻¹; Se3 (44%) and Se2 (30%) in the A′ line at 140 cm⁻¹. An element's sites are numbered in the structure's order.", "With a least direct gap of only 2.49 eV in r²SCAN+rVV10, the Raman strengths are rough, and in our test a gap of 1.2 eV gave ZnO the wrong strongest line. They grow fast as a gap narrows, so any error in the gap shows in them, and a laser of 2.33 eV that is near the real gap, or above it, gives other strengths, by resonance.", "Polar modes are given at their transverse frequencies, with only the Raman area that is scattered within about 15 cm⁻¹ of those. Their longitudinal and oblique waves scatter at other frequencies, up to 441 cm⁻¹, and are left out of the lines, the total and the shares.", "The remaining notes are on the crystal's structure and ground state.", "The crystal lies 5 meV per atom above another structure of this formula, one built by analogy with a form of GaCrSe₃, in space group Pnma."]}, "run_times": {"this_property": ["r²SCAN+rVV10 finite-difference Γ-point phonons with their ground state (10 atoms, 4×4×4 k-mesh): 3.7 min on 16 vCPUs (Intel Xeon).", "r²SCAN DFPT permittivity and Born charges with their ground state (10 atoms, 4×4×4 k-mesh, further k-points of its own for the field's response): 52 s on 16 vCPUs (Intel Xeon).", "r²SCAN DFPT Raman tensors and χ⁽²⁾ with their ground state (10 atoms, 4×4×4 k-mesh, 6×6×6 k-mesh for the density and further k-points of its own for the field's response): 7.1 min on 16 vCPUs (Intel Xeon).", "Together these used 3.1 vCPU-hours."]}}